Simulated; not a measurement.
{"material": "Pm-3m VTc(111) on P6₃mc Ru₇B₃(0001)", "family": "joints between two conductors", "design": {"substrate": "Ru7B3", "film": "VTc", "fit": 1}, "method": "One abrupt interface between two stoichiometric slabs in vacuum, at 0 K, with the film strained to the substrate. Indices are on the axes of each space group's standard setting. Each crystal was relaxed beforehand in r²SCAN+rVV10 in VASP. The learned potential PET-MAD ranked its faces and endings, and with D3 chose the arrangement, and but for magnetic metals and some other magnets set the film's thinning and inner displacements and each slab's far face, which DFT holds as they are. r²SCAN+rVV10 in our DFT code (PAW, 480 eV, dipole correction) relaxed up to 6 Å on each side of the interface, and the same atoms of each slab alone, for up to three pairs of endings. The values are those of the pair with the highest work of separation less the cost of its two cuts, which is the potential's less what the bare slabs gain in DFT.", "check_against_measurements": {"summary": "The works were compared with published values for 30 pairs. The 6 pairs of solid elements, whose values rest on estimated surface energies, were 0.27 J/m² off (root mean square), but the 24 of a metal on a carbide, nitride or boride, mostly measured as liquid drops and then raised by 28% (the median by which the solid metals' calculated surface energies exceed their liquids' measured surface tensions), were 1.3 J/m² too high on average, and their differences hardly beat predicting none (1.15 against 1.26 J/m²). The work functions of 41 faces, nearly all of elements, were 0.31 eV off, and 0.11 eV too low on average. Works between other compounds, and the distance, are unchecked. About a fifth of the library was added after this comparison: most of its magnets, ordered alloys and semimetals, every crystal of over 24 atoms, and those with Pr, Nd or a noble gas.", "properties": {"work of separation": {"bar": "missed, with an error in a change of 1.18 J/m², against a bar of 0.45 and 1.44 for predicting no change", "least_change_taken_as_resolved": "1.45 J/m²"}, "contact potential": {"bar": "missed, with an error in a change of 0.41 eV, against a bar of 0.30 and 0.82 for predicting no change", "least_change_taken_as_resolved": "0.45 eV"}}}, "warnings": ["Nothing tests how far the two crystals would react in time, or whether this interface could be grown. Other faces, endings or oxygen contents can give very different values."], "caution": "Some of these results are doubtful; see the notes after them.", "substrate": {"formula": "Ru7B3", "space_group": "P6_3mc", "lattice_lengths_A": [7.454, 7.454, 4.7], "face": "(0001)", "cells_in_the_ending": 1, "outer_planes_before_relaxing": "Ru₄, Ru₃ at 0.8 Å, B₃ at 1.2 Å, Ru₄ at 2.4 Å", "on_the_relaxed_bare_face": "each element's outermost atom lies at a depth of 0.0 Å for Ru and 1.0 Å for B", "bare_work_function_eV": 4.7}, "film": {"formula": "VTc", "space_group": "Pm-3m", "lattice_lengths_A": [3.003, 3.003, 3.003], "face": "(111)", "cells_in_the_ending": 1, "outer_planes_before_relaxing": "V, Tc at 0.9 Å, V at 1.7 Å, Tc at 2.6 Å", "on_the_relaxed_bare_face": "each element's outermost atom lies at a depth of 0.0 Å for V and 0.7 Å for Tc", "note": "The lattice lengths are the unstrained crystal's, and the bare levels the strained film's.", "bare_work_function_eV": 3.99}, "fit": "3 cells of VTc(111) on 1 of Ru₇B₃(0001), with [11-2] along [11-20], in 48.1 Å² and 92 atoms; the film is strained by +1.3% and +1.3% in the plane and −1.1% along its normal", "values": {"work_of_separation_J_per_m2": 5.64, "shortest_distance_across_A": 2.28, "contact_potential_eV": -0.72}, "standard_errors": {}, "definitions": {"work_of_separation_J_per_m2": "The energy to part the interface into two relaxed slabs, with the film still strained.", "shortest_distance_across_A": "The shortest distance between an atom of the substrate and one of the film.", "contact_potential_eV": "The film's work function less the substrate's, on the bare faces that join."}, "search": ["the learned potential PET-MAD, with D3's dispersion, relaxed 32 placings of 4 pairs of endings, and has a work of separation of 6.08 J/m² for this one", "Ru₇B₃ ends, before relaxing and in one cell of its face, in Ru₄, Ru₃ at 0.8 Å, B₃ at 1.2 Å, Ru₄ at 2.4 Å", "VTc ends, before relaxing and in one cell of its face, in V, Tc at 0.9 Å, V at 1.7 Å, Tc at 2.6 Å"], "other_endings": ["in the same DFT with VTc ending in Tc, V at 0.9 Å, Tc at 1.7 Å, V at 2.6 Å, which ranks 0.23 J/m² behind: contact potential −0.52 eV and work of separation 5.40 J/m², with a bare work function of 4.19 eV for VTc and Tc–B nearest across (its joined cell's furthest atom, of Tc, moved 2.03 Å; less sure, for a rearranged joined cell and the start of a reaction or of mixing)", "in the same DFT with Ru₇B₃ ending in Ru₃, B₃ at 0.4 Å, Ru₄ at 1.5 Å, Ru₃ at 2.3 Å, which ranks 0.24 J/m² behind: contact potential −1.15 eV and work of separation 5.66 J/m², with a bare work function of 5.14 eV for Ru₇B₃ and V–B nearest across (its joined cell's furthest atom, of Ru, moved 1.88 Å; less sure, for a rearranged joined cell)"], "bonding": "shortest distance across 2.28 Å (V–Ru, the film's atom first); contacts within 1.17 times their covalent radii and 0.7 Å of both atoms' shortest: V–Ru 35.3 per nm² at 2.28–2.87 Å, V–B 6.2 per nm² at 2.36–2.63 Å, Tc–Ru 16.6 per nm² at 2.42–3.07 Å", "structure": {"cell_A": [[7.454, 0.0, 0.0], [-3.727, 6.455, 0.0], [0.0, 0.0, 35.84]], "symbols": "B B B Ru Ru Ru Ru Ru Ru Ru B B B Ru Ru Ru Ru Ru Ru Ru B B B Ru Ru Ru Ru Ru Ru Ru B B B Ru Ru Ru Ru Ru Ru Ru B B B Ru Ru Ru Ru Ru Ru Ru Tc V Tc V Tc V Tc V Tc V Tc V Tc V Tc V Tc V Tc V Tc V Tc V Tc V Tc V Tc V Tc V Tc V Tc V Tc V Tc V Tc V", "substrate_atoms": 50, "positions_from_the_learned_potential_A": [[5.41, 1.18, 6.76], [2.05, 1.18, 6.76], [3.73, 4.09, 6.76], [0.0, 1.61, 6.98], [-2.33, 5.65, 6.98], [2.34, 5.65, 6.98], [0.0, 4.3, 7.68], [2.27, 2.99, 7.61], [5.18, 2.99, 7.61], [3.73, 0.47, 7.61], [0.0, 2.46, 8.85], [-1.59, 5.22, 8.85], [1.59, 5.22, 8.85], [6.05, 0.81, 9.14], [1.4, 0.81, 9.14], [3.73, 4.84, 9.14], [3.72, 2.15, 9.94], [-0.0, 5.93, 10.04], [1.41, 3.49, 10.04], [-1.41, 3.49, 10.04], [5.33, 1.22, 11.12], [2.12, 1.22, 11.12], [3.73, 4.0, 11.12], [-0.0, 1.57, 11.55], [-2.37, 5.67, 11.55], [2.37, 5.67, 11.55], [0.03, 4.31, 12.3], [2.35, 2.95, 12.38], [5.11, 2.95, 12.36], [3.73, 0.54, 12.4], [0.02, 2.47, 13.45], [-1.52, 5.33, 13.45], [1.57, 5.29, 13.52], [6.07, 0.82, 13.88], [1.38, 0.82, 13.9], [3.76, 4.89, 13.84], [3.73, 2.26, 14.71], [-0.01, 6.12, 14.88], [1.39, 3.51, 14.72], [-1.37, 3.6, 14.63], [5.23, 1.14, 15.84], [2.16, 1.2, 15.85], [3.69, 4.02, 15.88], [0.02, 1.56, 16.1], [-2.32, 5.66, 16.18], [2.33, 5.56, 15.99], [-0.04, 4.5, 16.92], [2.31, 2.86, 17.2], [5.19, 2.99, 16.92], [5.92, 0.66, 17.95], [1.27, 0.54, 29.08], [3.75, 0.54, 28.37], [-1.22, 4.85, 27.62], [1.26, 0.55, 26.78], [3.75, 0.55, 25.89], [-1.22, 4.85, 25.05], [1.26, 0.55, 24.19], [3.73, 0.54, 23.33], [-1.22, 4.86, 22.46], [1.31, 0.53, 21.62], [3.7, 0.51, 20.71], [-1.23, 4.91, 19.79], [1.25, 0.54, 18.86], [3.49, 0.47, 17.62], [4.99, 2.69, 29.08], [0.02, 2.7, 28.37], [6.23, 0.55, 27.62], [4.99, 2.7, 26.78], [0.02, 2.7, 25.89], [6.23, 0.55, 25.05], [4.99, 2.7, 24.19], [0.03, 2.71, 23.35], [6.22, 0.54, 22.55], [4.97, 2.71, 21.7], [0.02, 2.7, 20.85], [6.28, 0.54, 20.18], [4.87, 2.72, 19.33], [-0.07, 2.65, 18.42], [1.27, 4.84, 29.08], [3.75, 4.85, 28.37], [2.51, 2.7, 27.62], [1.26, 4.85, 26.78], [3.75, 4.85, 25.89], [2.5, 2.7, 25.05], [1.26, 4.85, 24.19], [3.75, 4.85, 23.35], [2.51, 2.7, 22.48], [1.25, 4.85, 21.63], [3.76, 4.89, 20.81], [2.47, 2.68, 19.9], [1.27, 4.83, 19.11], [3.69, 4.88, 18.2]], "relaxed_positions_A": [[5.41, 1.18, 6.76], [2.05, 1.18, 6.76], [3.73, 4.09, 6.76], [0.0, 1.61, 6.98], [-2.33, 5.65, 6.98], [2.34, 5.65, 6.98], [0.0, 4.3, 7.68], [2.27, 2.99, 7.61], [5.18, 2.99, 7.61], [3.73, 0.47, 7.61], [0.0, 2.46, 8.85], [-1.59, 5.22, 8.85], [1.59, 5.22, 8.85], [6.05, 0.81, 9.14], [1.4, 0.81, 9.14], [3.73, 4.84, 9.14], [3.72, 2.15, 9.94], [-0.0, 5.93, 10.04], [1.41, 3.49, 10.04], [-1.41, 3.49, 10.04], [5.33, 1.22, 11.12], [2.12, 1.22, 11.12], [3.73, 4.0, 11.12], [0.0, 1.57, 11.55], [-2.37, 5.67, 11.55], [2.37, 5.67, 11.55], [0.03, 4.31, 12.31], [2.34, 2.95, 12.39], [5.11, 2.95, 12.37], [3.73, 0.55, 12.39], [0.01, 2.49, 13.46], [-1.51, 5.33, 13.47], [1.58, 5.28, 13.54], [6.09, 0.83, 13.86], [1.38, 0.82, 13.88], [3.77, 4.89, 13.8], [3.76, 2.3, 14.68], [0.0, 6.16, 14.9], [1.41, 3.5, 14.75], [-1.39, 3.59, 14.63], [5.21, 1.15, 15.84], [2.2, 1.2, 15.85], [3.66, 4.01, 15.92], [0.02, 1.57, 16.08], [-2.34, 5.67, 16.16], [2.34, 5.58, 15.95], [-0.07, 4.51, 16.89], [2.29, 2.81, 17.28], [5.2, 3.0, 16.93], [5.89, 0.63, 17.94], [1.23, 0.53, 29.14], [3.71, 0.53, 28.43], [-1.26, 4.84, 27.67], [1.22, 0.54, 26.84], [3.71, 0.54, 25.95], [-1.26, 4.84, 25.11], [1.22, 0.54, 24.25], [3.7, 0.53, 23.35], [-1.26, 4.84, 22.51], [1.27, 0.53, 21.66], [3.69, 0.53, 20.78], [-1.26, 4.89, 19.83], [1.21, 0.5, 18.95], [3.47, 0.4, 17.67], [4.95, 2.68, 29.14], [-0.02, 2.69, 28.43], [6.19, 0.54, 27.67], [4.95, 2.69, 26.84], [-0.02, 2.69, 25.95], [6.19, 0.54, 25.11], [4.95, 2.69, 24.25], [-0.01, 2.7, 23.39], [6.18, 0.54, 22.59], [4.94, 2.71, 21.72], [-0.01, 2.69, 20.87], [6.24, 0.53, 20.19], [4.84, 2.71, 19.31], [-0.07, 2.62, 18.4], [1.23, 4.83, 29.14], [3.71, 4.84, 28.43], [2.47, 2.69, 27.67], [1.22, 4.84, 26.84], [3.71, 4.84, 25.95], [2.47, 2.69, 25.11], [1.22, 4.84, 24.25], [3.71, 4.84, 23.38], [2.47, 2.69, 22.53], [1.21, 4.84, 21.66], [3.72, 4.87, 20.84], [2.45, 2.67, 19.95], [1.22, 4.83, 19.13], [3.65, 4.88, 18.22]], "largest_force_eV_per_A": 0.017}, "notes_on_the_results": {"warnings": ["The joined cell has rearranged, moving an atom of Ru in Ru₇B₃ by 2.3 Å, and another search could end elsewhere.", "The crystals have begun to react or mix, and the values include that. These atoms have lost at least half of their shortest bonds to their own crystal, and are bonded to the other: 1 Ru of Ru₇B₃ (from B to V)."]}, "run_times": ["structure search with the learned potential PET-MAD and D3 (92 atoms): 252 s on 16 vCPUs (AMD EPYC).", "r²SCAN+rVV10 relaxation of a slab in our DFT code, 7 runs (42 to 92 atoms): 73 to 533 s each on 16 vCPUs (AMD EPYC, Intel Xeon).", "r²SCAN+rVV10 single point of a slab in our DFT code, 7 runs (42 to 92 atoms): 66 to 352 s each on 16 vCPUs (AMD EPYC, Intel Xeon)."]}